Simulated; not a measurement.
{"material": "amorphous Ge₄₂As₇Te₂₉Se₂₂", "family": "selector and phase-change alloys", "design": {"base": "Ge", "second": "Se", "second_percent": 22, "third": "As", "third_percent": 7, "fourth": "Te", "fourth_percent": 29}, "nominal_atomic_percent": {"As": 7.0, "Ge": 42.0, "Se": 22.0, "Te": 29.0}, "method": "One cell of this glass, which learned potentials quenched from the melt and DFT then relaxed. One cell's values scatter about the glass's. The melts were cooled under a load, which was chosen to bring six trial glasses near their measured densities. So fast a quench leaves more disorder than a real glass has, and the composition may really crystallise or unmix. VASP then calculated the cells in r²SCAN+rVV10 at one k-point, without spin. A cell counts as relaxed if no force is over 0.15 eV/Å. A learned potential proposes how the ions follow a strain or a field, and directions in which it slides are pinned. That can leave one cell's modulus a fifth too high. The moduli are Voigt's averages, an upper bound. Neighbours are counted within 0.4 Å of the sum of their covalent radii but not across four-membered rings, and their means are over the atoms. The mean bond length averages each kind of bond's median. The formation energy is from the elements' crystals and molecules, whose runs had their own cutoff and k-meshes, with no correction. The electrons' responses are plain r²SCAN's. The spectrum is of independent electrons on a finer mesh, with the empty bands raised by HSE06's shift. Tauc's line is fitted where α is 100,000 to 400,000 per cm. The index is at 1550 nm, from that spectrum alone. The index leaves out the defects' absorption, below the Tauc gap or under 0.25 eV in r²SCAN. A nearly gapless cell's index can be a fifth from the others'.", "check_against_measurements": {"summary": "Against measurements on chalcogenide films and glasses, this method's mean error, and its root-mean-square error in a change, were: density 3% low and 4% (32 cases, and 1 with no value); Young's modulus 14% low and 20% (32 cases); index 7% high and 11% (18 cases); dielectric constant κ 4% high and 24% (8 cases, and 2 with no value); Tauc gap 22% low and 29% (27 cases). Over amorphous materials of all sorts, they were 1% high and 2% for 50 bond lengths, and 1% high and 13% for 53 coordination numbers. Between like materials the Tauc gap did no better than predicting no change. There were too few cases to judge dielectric constant κ. No formation energy or thermal conductivity was compared.", "properties": {"density": {"bar": "met", "least_change_taken_as_resolved": "10%"}, "Young's modulus": {"bar": "missed, with an error in a change of 20%, against a bar of 13% and 44% for predicting no change", "least_change_taken_as_resolved": "22%"}, "refractive index": {"bar": "missed, with an error in a change of 11%, against a bar of 3.5% and 22% for predicting no change", "least_change_taken_as_resolved": "13%"}, "mean bond length": {"bar": "missed, with an error in a change of 2.7% among films, against a bar of 2% and 22% for predicting no change", "least_change_taken_as_resolved": "4%"}, "mean coordination number": {"bar": "missed, with an error in a change of 13% (15% among films), against a bar of 10% and 69% for predicting no change", "least_change_taken_as_resolved": "17%"}}, "failed": {"Tauc gap, between like materials": "an error in a change of 29%, against a bar of 9% and 24% for predicting no change"}}, "atoms_in_the_cell": {"As": 6, "Ge": 42, "Se": 22, "Te": 29}, "density_g_per_cm3": 5.02, "youngs_modulus_gpa": 26.051, "mean_coordination": 2.929, "mean_bond_length_angstrom": 2.573, "formation_energy_ev_per_atom": -0.006, "bulk_modulus_gpa": 19.062, "shear_modulus_gpa": 10.238, "failures": [], "structure_from_the_learned_potential": {"cubic_cell_side_angstrom": 14.324, "positions_angstrom": {"As": [[1.571, 7.962, 8.699], [5.79, 10.91, 3.055], [13.193, 5.172, 9.24], [1.299, 3.932, 13.303], [0.005, 0.185, 0.581], [8.839, 10.472, 10.12]], "Ge": [[9.288, 10.091, 4.023], [8.913, 13.816, 1.137], [10.995, 7.85, 6.14], [2.013, 2.509, 2.736], [3.497, 10.23, 3.902], [2.186, 11.119, 1.981], [12.042, 4.126, 11.12], [5.41, 1.999, 11.939], [6.049, 4.519, 2.51], [14.031, 9.623, 9.013], [5.171, 11.609, 7.857], [0.236, 5.773, 0.489], [5.748, 13.019, 4.539], [8.886, 3.805, 4.354], [0.995, 7.707, 4.37], [13.071, 9.067, 6.77], [4.435, 3.214, 5.816], [1.276, 1.666, 4.982], [12.489, 10.181, 11.095], [10.847, 6.532, 14.047], [12.355, 9.255, 1.877], [3.265, 9.758, 0.151], [1.474, 9.565, 12.787], [9.073, 2.051, 12.369], [7.086, 0.93, 3.64], [7.045, 8.716, 9.676], [11.371, 4.382, 4.336], [14.032, 3.514, 5.77], [1.917, 12.141, 10.218], [0.296, 13.378, 11.826], [2.582, 3.175, 8.402], [13.202, 13.374, 8.034], [7.853, 4.273, 12.908], [2.398, 0.953, 0.712], [9.247, 10.991, 7.727], [0.727, 6.335, 10.384], [0.15, 12.574, 2.186], [12.286, 0.408, 3.464], [6.565, 4.073, 6.867], [6.42, 11.937, 0.841], [6.969, 5.405, 10.846], [6.629, 8.473, 14.068]], "Se": [[2.717, 9.913, 10.775], [3.118, 1.256, 6.578], [11.066, 8.888, 14.185], [14.179, 9.889, 4.83], [10.703, 6.021, 11.739], [7.099, 5.438, 4.688], [9.193, 13.873, 3.496], [0.81, 11.622, 8.082], [2.777, 4.796, 6.486], [8.001, 2.896, 2.244], [10.655, 9.009, 9.783], [8.747, 11.524, 0.454], [8.812, 8.974, 6.402], [5.715, 3.554, 13.73], [12.237, 5.16, 1.02], [0.111, 11.436, 13.379], [3.418, 8.08, 4.768], [2.377, 4.929, 11.395], [13.712, 1.994, 2.08], [5.369, 9.254, 8.031], [4.554, 2.669, 3.459], [6.549, 0.019, 0.982]], "Te": [[4.253, 13.264, 9.699], [8.311, 6.076, 0.485], [13.543, 2.564, 12.533], [10.306, 2.474, 10.126], [7.176, 8.757, 3.09], [8.105, 6.515, 8.785], [13.956, 7.662, 12.328], [5.515, 3.533, 9.757], [5.587, 7.578, 11.609], [0.186, 13.579, 4.734], [10.652, 0.965, 14.185], [3.486, 12.056, 5.833], [0.137, 6.698, 6.823], [11.479, 11.813, 6.597], [1.499, 5.058, 2.796], [10.765, 7.787, 3.494], [0.499, 8.407, 1.522], [7.351, 12.735, 6.883], [14.115, 2.842, 8.418], [3.6, 13.376, 2.161], [5.061, 11.139, 13.096], [11.761, 1.963, 5.591], [7.334, 0.266, 11.614], [8.126, 2.003, 6.16], [4.332, 7.485, 0.832], [11.953, 11.818, 2.203], [12.244, 12.922, 10.51], [10.688, 5.339, 6.772], [3.124, 0.824, 12.371]]}}, "structure_relaxed_by_dft": {"cubic_cell_side_angstrom": 14.352, "positions_angstrom": {"As": [[1.555, 7.988, 8.707], [6.008, 11.062, 3.25], [13.127, 5.233, 9.296], [1.281, 3.704, 13.3], [0.185, 0.268, 0.645], [8.871, 10.54, 10.059]], "Ge": [[9.341, 10.028, 3.967], [8.849, 13.937, 1.043], [11.022, 7.839, 6.113], [1.998, 2.438, 2.842], [3.686, 10.231, 3.774], [2.11, 10.924, 2.005], [12.099, 4.11, 11.236], [5.397, 1.893, 11.824], [5.929, 4.566, 2.698], [14.009, 9.664, 9.034], [5.203, 11.468, 7.718], [0.4, 5.746, 0.304], [4.573, 14.313, 4.656], [8.893, 3.735, 4.315], [0.926, 7.68, 4.29], [13.123, 8.961, 6.812], [4.374, 3.239, 6.281], [1.256, 1.653, 5.1], [12.569, 10.258, 11.157], [10.899, 6.47, 14.151], [12.423, 9.343, 1.901], [3.323, 9.758, 0.097], [1.492, 9.581, 12.757], [9.069, 2.085, 12.297], [7.057, 0.79, 3.691], [7.101, 8.731, 9.566], [11.403, 4.283, 4.266], [14.062, 3.494, 5.894], [1.983, 12.112, 10.146], [0.403, 13.412, 11.713], [2.613, 3.232, 9.089], [13.19, 13.422, 8.052], [7.819, 4.238, 12.897], [2.647, 1.227, 0.669], [9.225, 11.057, 7.668], [0.682, 6.372, 10.392], [0.283, 12.673, 2.229], [12.292, 0.385, 3.51], [6.706, 4.138, 6.891], [6.415, 11.92, 0.949], [7.006, 5.4, 10.836], [6.77, 8.435, 14.05]], "Se": [[2.758, 9.881, 10.746], [3.017, 1.195, 6.767], [11.074, 8.853, 14.285], [14.136, 9.891, 4.894], [10.612, 5.911, 11.871], [7.259, 5.525, 4.694], [9.232, 13.991, 3.399], [0.765, 11.638, 8.05], [2.934, 4.92, 7.19], [7.756, 2.83, 2.315], [10.6, 8.941, 10.171], [8.765, 11.63, 0.421], [8.858, 8.963, 6.355], [5.655, 3.447, 13.629], [12.37, 5.114, 0.987], [0.271, 11.563, 13.33], [3.386, 8.063, 4.626], [2.341, 4.875, 11.272], [13.691, 1.975, 2.163], [5.486, 9.077, 7.83], [4.464, 2.802, 3.846], [6.466, 14.346, 0.954]], "Te": [[4.326, 13.207, 9.582], [8.311, 5.966, 0.522], [13.594, 2.373, 12.533], [10.318, 2.577, 10.076], [7.192, 8.776, 2.971], [8.275, 6.5, 8.86], [13.905, 7.735, 12.299], [5.641, 3.457, 9.678], [5.662, 7.599, 11.539], [0.146, 13.594, 4.78], [10.586, 1.156, 14.224], [3.42, 11.933, 5.768], [0.123, 6.658, 6.87], [11.42, 11.931, 6.573], [1.59, 5.0, 2.649], [10.892, 7.744, 3.455], [0.555, 8.613, 1.545], [7.383, 12.627, 6.761], [14.157, 2.927, 8.57], [3.595, 13.499, 2.226], [5.126, 11.189, 13.157], [11.79, 1.964, 5.679], [7.409, 0.228, 11.576], [8.1, 1.944, 6.158], [4.411, 7.462, 0.688], [12.074, 11.932, 2.166], [12.241, 13.011, 10.538], [10.758, 5.284, 6.684], [3.072, 0.826, 11.811]]}}, "run_times": ["melt and quench on a learned NEP in LAMMPS, and an anneal on PET-MAD-S 1.6, 6 runs (99 to 101 atoms): 989 to 1,015 s each on 4 vCPUs (AMD EPYC).", "r²SCAN+rVV10 relaxation in VASP, 6 runs (99 to 101 atoms): 392 to 2,723 s each on 16 vCPUs (AMD EPYC, Intel Xeon).", "r²SCAN response to a field in VASP, 3 runs (99 to 101 atoms): 1,666 to 3,200 s each on 16 vCPUs (AMD EPYC).", "r²SCAN+rVV10 force constants in VASP, 3 runs (99 to 101 atoms): 508 to 692 s each on 16 vCPUs (AMD EPYC, Intel Xeon).", "r²SCAN+rVV10 elastic constants in VASP, 6 runs (99 to 101 atoms): 604 to 1,466 s each on 16 vCPUs (AMD EPYC, Intel Xeon).", "HSE06 levels in VASP, 4 runs (99 to 101 atoms): 197 to 312 s each on 16 vCPUs (AMD EPYC, Intel Xeon).", "r²SCAN optical spectrum in VASP, 4 runs (99 to 101 atoms): 341 to 815 s each on 16 vCPUs (AMD EPYC, Intel Xeon).", "r²SCAN response to a field in VASP, with no result: 125 s on 16 vCPUs (AMD EPYC)."]}